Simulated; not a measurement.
{"material": "Pm-3m TbZn(110) on Pm-3m FeCo(110)", "family": "joints between two conductors", "design": {"substrate": "FeCo", "film": "TbZn", "fit": 1}, "method": "One abrupt interface between two stoichiometric slabs in vacuum, at 0 K, with the film strained to the substrate. Indices are on the axes of each space group's standard setting. Each crystal was relaxed beforehand in r²SCAN+rVV10 in VASP. The learned potential PET-MAD ranked its faces and endings, and with D3 chose the arrangement, and but for magnetic metals and some other magnets set the film's thinning and inner displacements and each slab's far face, which DFT holds as they are. r²SCAN+rVV10 in our DFT code (PAW, 480 eV, dipole correction) relaxed up to 6 Å on each side of the interface, and the same atoms of each slab alone, for up to three pairs of endings. The values are those of the pair with the highest work of separation less the cost of its two cuts, which is the potential's less what the bare slabs gain in DFT.", "check_against_measurements": {"summary": "The works were compared with published values for 30 pairs. The 6 pairs of solid elements, whose values rest on estimated surface energies, were 0.27 J/m² off (root mean square), but the 24 of a metal on a carbide, nitride or boride, mostly measured as liquid drops and then raised by 28% (the median by which the solid metals' calculated surface energies exceed their liquids' measured surface tensions), were 1.3 J/m² too high on average, and their differences hardly beat predicting none (1.15 against 1.26 J/m²). The work functions of 41 faces, nearly all of elements, were 0.31 eV off, and 0.11 eV too low on average. Works between other compounds, and the distance, are unchecked. About a fifth of the library was added after this comparison: most of its magnets, ordered alloys and semimetals, every crystal of over 24 atoms, and those with Pr, Nd or a noble gas.", "properties": {"work of separation": {"bar": "missed, with an error in a change of 1.18 J/m², against a bar of 0.45 and 1.44 for predicting no change", "least_change_taken_as_resolved": "1.45 J/m²"}, "contact potential": {"bar": "missed, with an error in a change of 0.41 eV, against a bar of 0.30 and 0.82 for predicting no change", "least_change_taken_as_resolved": "0.45 eV"}}}, "known_limit": "Where our DFT code holds a lanthanide's 4f shell in the core, it uses pslibrary's PAW files with an added f projector. That projector was set by agreement with VASP, so a repeat in VASP isn't wholly independent.", "warnings": ["The 4f electrons of Tb are held in the core, as for a trivalent atom, by pslibrary's PAW files with an added f projector that was set by agreement with VASP.", "Nothing tests how far the two crystals would react in time, or whether this interface could be grown. Other faces, endings or oxygen contents can give very different values."], "substrate": {"formula": "FeCo", "space_group": "Pm-3m", "lattice_lengths_A": [2.828, 2.828, 2.828], "face": "(110)", "cells_in_the_ending": 1, "outer_planes_before_relaxing": "FeCo, FeCo at 2.0 Å", "on_the_relaxed_bare_face": "each element's outermost atom lies at a depth of 0.0 Å for Fe and 0.1 Å for Co", "bare_work_function_eV": 5.03}, "film": {"formula": "TbZn", "space_group": "Pm-3m", "lattice_lengths_A": [3.546, 3.546, 3.546], "face": "(110)", "cells_in_the_ending": 1, "outer_planes_before_relaxing": "TbZn, TbZn at 2.5 Å", "on_the_relaxed_bare_face": "each element's outermost atom lies at a depth of 0.0 Å for Tb and 0.0 Å for Zn", "note": "The lattice lengths are the unstrained crystal's, and the bare levels the strained film's.", "bare_work_function_eV": 3.75}, "fit": "2 cells of TbZn(110) on 3 of FeCo(110), with [1-10] along [1-11], in 33.9 Å² and 56 atoms; the film is strained by −2.3% and −2.3% in the plane and +1.8% along its normal", "values": {"work_of_separation_J_per_m2": 3.34, "shortest_distance_across_A": 2.49, "contact_potential_eV": -1.28}, "standard_errors": {}, "definitions": {"work_of_separation_J_per_m2": "The energy to part the interface into two relaxed slabs, with the film still strained.", "shortest_distance_across_A": "The shortest distance between an atom of the substrate and one of the film.", "contact_potential_eV": "The film's work function less the substrate's, on the bare faces that join."}, "search": ["the learned potential PET-MAD, with D3's dispersion, relaxed 32 placings, and has a work of separation of 3.55 J/m² for this one", "FeCo ends, before relaxing and in one cell of its face, in FeCo, FeCo at 2.0 Å", "TbZn ends, before relaxing and in one cell of its face, in TbZn, TbZn at 2.5 Å", "the potential has no spin, and was given Cr in place of Fe, Ni in place of Co and Y in place of Tb", "in the search, ferromagnetic FeCo kept its bulk's structure throughout"], "other_endings": [], "bonding": "shortest distance across 2.49 Å (Zn–Co, the film's atom first); contacts within 1.17 times their covalent radii and 0.7 Å of both atoms' shortest: Zn–Co 5.9 per nm² at 2.49–2.50 Å, Tb–Co 8.8 per nm² at 2.55–3.15 Å, Zn–Fe 11.8 per nm² at 2.69–2.77 Å, Tb–Fe 5.9 per nm² at 2.83–2.87 Å", "structure": {"cell_A": [[2.828, 3.999, 0.0], [-5.656, 3.999, 0.0], [0.0, 0.0, 35.84]], "symbols": "Fe Co Fe Co Fe Co Fe Co Fe Co Fe Co Fe Co Fe Co Fe Co Fe Co Fe Co Fe Co Fe Co Fe Co Fe Co Fe Co Fe Co Fe Co Tb Zn Tb Zn Tb Zn Tb Zn Tb Zn Tb Zn Tb Zn Tb Zn Tb Zn Tb Zn", "substrate_atoms": 36, "positions_from_the_learned_potential_A": [[-2.83, 6.0, 6.61], [-1.41, 4.0, 6.61], [-2.83, 4.0, 8.61], [-1.41, 6.0, 8.61], [-2.83, 6.0, 10.61], [-1.41, 4.0, 10.61], [-2.83, 4.0, 12.61], [-1.41, 6.0, 12.61], [-2.83, 6.0, 14.61], [-1.41, 4.0, 14.61], [-2.83, 4.0, 16.61], [-1.41, 6.0, 16.61], [0.0, 2.0, 6.61], [-4.24, 4.0, 6.61], [0.0, 0.0, 8.61], [1.41, 2.0, 8.61], [0.0, 2.0, 10.61], [-4.24, 4.0, 10.61], [0.0, 0.0, 12.61], [1.41, 2.0, 12.61], [0.0, 2.0, 14.61], [-4.24, 4.0, 14.61], [0.0, 0.0, 16.61], [1.41, 2.0, 16.61], [-0.0, 6.0, 6.61], [1.41, 4.0, 6.61], [0.0, 4.0, 8.61], [-1.41, 2.0, 8.61], [-0.0, 6.0, 10.61], [1.41, 4.0, 10.61], [0.0, 4.0, 12.61], [-1.41, 2.0, 12.61], [-0.0, 6.0, 14.61], [1.41, 4.0, 14.61], [0.0, 4.0, 16.61], [-1.41, 2.0, 16.61], [-1.5, 6.0, 29.23], [-4.32, 4.99, 29.07], [-2.91, 3.99, 26.61], [-2.91, 7.0, 26.73], [-1.5, 5.99, 24.09], [-4.33, 4.99, 24.09], [-2.91, 3.99, 21.5], [-2.91, 6.99, 21.66], [-1.5, 6.0, 19.06], [-4.32, 4.91, 18.79], [1.33, 4.0, 29.23], [-1.5, 2.99, 29.07], [-0.08, 1.99, 26.61], [-0.08, 5.0, 26.73], [1.33, 3.99, 24.09], [-1.5, 2.99, 24.09], [-0.08, 1.99, 21.49], [-0.08, 4.99, 21.65], [1.34, 4.0, 19.04], [-1.5, 3.08, 18.79]], "relaxed_positions_A": [[-2.83, 6.0, 6.61], [-1.41, 4.0, 6.61], [-2.83, 4.0, 8.61], [-1.41, 6.0, 8.61], [-2.83, 6.0, 10.61], [-1.41, 4.0, 10.61], [-2.83, 4.0, 12.61], [-1.41, 6.0, 12.59], [-2.86, 6.0, 14.58], [-1.42, 3.99, 14.59], [-2.84, 4.0, 16.72], [-1.42, 6.0, 16.37], [0.0, 2.0, 6.61], [-4.24, 4.0, 6.61], [0.0, 0.0, 8.61], [1.41, 2.0, 8.61], [0.0, 2.0, 10.61], [-4.24, 4.0, 10.61], [-0.0, 0.0, 12.62], [1.4, 2.0, 12.6], [-0.0, 2.0, 14.65], [-4.23, 4.01, 14.59], [0.07, 0.01, 16.64], [1.47, 2.05, 16.59], [0.0, 6.0, 6.61], [1.41, 4.0, 6.61], [0.0, 4.0, 8.61], [-1.41, 2.0, 8.61], [0.0, 6.0, 10.61], [1.41, 4.0, 10.61], [-0.0, 4.0, 12.62], [-1.41, 2.0, 12.6], [0.03, 6.0, 14.58], [1.41, 4.0, 14.62], [-0.09, 3.99, 16.63], [-1.47, 1.95, 16.6], [-1.47, 6.0, 29.19], [-4.3, 5.0, 29.03], [-2.89, 4.0, 26.57], [-2.88, 7.0, 26.69], [-1.48, 6.0, 24.05], [-4.3, 5.0, 24.05], [-2.89, 4.0, 21.42], [-2.87, 6.99, 21.6], [-1.48, 6.01, 18.92], [-4.29, 4.95, 18.83], [1.36, 4.0, 29.19], [-1.47, 3.0, 29.03], [-0.06, 2.0, 26.57], [-0.06, 5.0, 26.69], [1.35, 4.0, 24.05], [-1.48, 3.0, 24.05], [-0.06, 2.0, 21.49], [-0.08, 5.01, 21.59], [1.36, 4.0, 19.06], [-1.47, 3.06, 18.84]], "largest_force_eV_per_A": 0.079}, "run_times": ["structure search with the learned potential PET-MAD and D3 (56 atoms): 74 s on 16 vCPUs (Intel Xeon).", "r²SCAN+rVV10 relaxation of a slab in our DFT code, 3 runs (20 to 56 atoms): 40 to 792 s each on 16 vCPUs (AMD EPYC, Intel Xeon).", "r²SCAN+rVV10 single point of a slab in our DFT code (56 atoms): 6,117 s on 16 vCPUs (Intel Xeon).", "r²SCAN+rVV10 single point of a slab in our DFT code, 2 runs (20 to 36 atoms): 23 to 64 s each on 16 vCPUs (AMD EPYC, Intel Xeon)."]}